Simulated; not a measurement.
{"formula": "CuBS2", "space_group": "I-42d", "property": "point defect", "of": {"defect": "Cu vacancy"}, "method": {"name": "r²SCAN supercell at one k-point, searched from several starting structures in PBEsol, corrected for its size, and set against HSE06's band edges", "program": "VASP 6.6.1, with our DFT code for the band edges and the permittivity, and pydefect 0.10.1 for the correction", "known_error": "This sort of defect wasn't checked systematically, but donors' levels deeper than 0.1 eV were 0.4 eV from measured ones on average, and anion vacancies' 0.6 eV; formation energies were 0.5 eV off for Schottky and Frenkel pairs, nearly all in halides, and a like calculation of neutral oxygen vacancies was 0.8 eV off."}, "notes": ["Charges from +1 to −1 were calculated, in a supercell of 64 atoms whose images lie 10.0 Å apart. There, at one mean-value k-point, away from Γ, VASP relaxed six defect structures with PBEsol, and then, with r²SCAN, the best at each charge that the defect held. A relaxation stops, often at its first step in the second functional, once it is predicted to gain under 4 meV more in the first or 8 meV in the second, and that gain is counted. One that runs out of steps may have up to 50 meV left. The size correction (after Kumagai and Oba) uses a static permittivity of 9.0 to 9.2 by axis.", "The remaining notes are on the crystal's structure and ground state.", "r²SCAN puts Cu's and Ag's filled d levels too high, so such a compound's gap is typically 0.6 to 1.1 eV too narrow, and can close."], "caution": "Some of these results are doubtful; see the notes after them.", "structure": {"cell": {"a": 4.988, "c": 9.042}, "sites": [["Cu", "4a", 0, 0, 0], ["B", "4b", 0, 0, 0.5], ["S", "8d", 0.303, 0.25, 0.125]], "relaxed_in": "r²SCAN", "starting_structure": "a calculated one from the Materials Project"}, "values": {"host_band_gap_eV": 2.77, "stable_charges": [0, -1], "transition_levels": [{"charges": "0/-1", "above_valence_band_eV": 0.13, "below_conduction_band_eV": 2.64, "kind": "shallow acceptor"}], "formation_energy_with_fermi_level_at_valence_band_top_eV": {"0": 0.79, "-1": 0.92}, "formation_energy_with_fermi_level_in_mid_gap_eV": -0.47, "growth_for_these_energies": {"favours_the_defect": "most", "chemical_potentials_from_elements_at_0_K_eV": {"Cu": -0.35}, "in_equilibrium_with": ["solid B₂S₃ from our own calculations", "solid Cu₃BS₄ from Alexandria"]}, "opposite_growth": {"chemical_potentials_from_elements_at_0_K_eV": {"Cu": 0.0}, "in_equilibrium_with": ["elemental Cu"], "adds_to_formation_energy_eV": 0.36}}, "ground_state": {"method": "r²SCAN", "program": "our DFT code", "energy_above_hull_meV_per_atom": 0, "magnetic_order": "none"}, "notes_on_the_results": {"notes": ["Aligned by the mean electrostatic potential, HSE06's valence-band top lies 0.72 eV below r²SCAN's, and its conduction-band bottom 0.08 eV above r²SCAN's, whose gap is 1.97 eV with the supercell's settings. Unless it is said below, a deep level stays put while those edges move, so its depth changes by that edge's shift.", "The level (0/−1) is shallow: no deeper state of its hole was found by a search that began in PBEsol, and a hydrogen-like model with a calculated band mass of 0.76 free-electron masses binds it by roughly 0.13 eV.", "At a charge of −1, its 4 nearest S (at first 2.26 Å away) move about 0.05 Å inwards.", "With the Fermi level less than 1.85 eV below the conduction-band bottom its energy is below zero, so it would form until it had pushed the Fermi level back.", "HSE06 often makes so wide a gap too narrow, by a few tenths of an eV or, in the widest, by over 2 eV, so levels may lie further from one edge or both than is given, and one just inside the true gap may be missed. The edges' error also passes into the formation energies of charged states, and of those with a shallow or localised carrier."]}, "run_times": {"this_property": ["Our DFT code, r²SCAN single point (8 atoms, 75 k-points): 4 s on 4 vCPUs (AMD EPYC).", "Our DFT code, HSE06 single point with band energies (8 atoms, 75 k-points, bands at 2 k-points): 20 s on 16 vCPUs (AMD EPYC).", "Our DFT code, r²SCAN single point with band energies (8 atoms, 6×6×6 k-mesh, bands at 4 k-points): 6 s on 4 vCPUs (AMD EPYC).", "Our DFT code, r²SCAN DFPT Γ-point phonons, permittivity and Born charges with their ground state (8 atoms, 128 k-points, 128-point k-mesh for the density and further k-points of its own for the field's response): 12 s on 16 vCPUs (AMD EPYC).", "pydefect, finite-size charge corrections, 5 runs: 2 to 3 s each on 4 vCPUs, summing to 14 s.", "Its runs, timed or not, include those on the perfect crystal, and any on an element, but not those behind its hull of competing phases."]}}